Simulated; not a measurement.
{"formula": "Gd2Be2GeO7", "space_group": "P-42_1m", "property": "piezoelectric response", "method": {"name": "r²SCAN, from the Berry phases and stresses of strained cells, the Born charges and the vibrations at Γ, at 0 K, with those charges from Berry phases, and with the electronic permittivity in HSE06, in its magnetic order and averaged over that order's domains", "program": "dft", "known_error": "In our tests of r²SCAN on three crystals like wurtzite, d₃₃ was 2 to 20% from the measured one, and a soft crystal's coefficients, or those whose electrons' and atoms' parts largely cancel, can be much further off; none of those tests was on a magnet."}, "notes": ["Perturbation theory here doesn't take r²SCAN with spin, so the electronic permittivity, on which k² and g rest in part, is HSE06's. In our tests HSE06's electronic permittivity was 5% below the measured one in MnO, and 7 to 25% below PBEsol+U's in four oxides.", "The coefficients are the independent ones of one structural domain, in Voigt's notation, with x along a and y in the plane of a and b. e is for a held strain, and d for a free crystal. Both change sign in the inverted crystal.", "The remaining notes are on the crystal's structure and ground state.", "The gap in r²SCAN is typically 20 to 30% too narrow, by our tests.", "r²SCAN can choose the wrong magnetic order, or give one to a crystal that really has none."], "caution": "The crystal's structure or ground state is in some doubt; see the notes after the results.", "structure": {"cell": {"a": 7.464, "c": 4.826}, "sites": [["Gd", "4e", 0.1588, 0.6588, 0.4957], ["Be", "4e", 0.3653, 0.8653, 0.0451], ["Ge", "2a", 0, 0, 0], ["O", "2c", 0, 0.5, 0.8203], ["O", "4e", 0.3577, 0.8577, 0.7181], ["O", "8f", 0.08, 0.1719, 0.7889]], "relaxed_in": "r²SCAN", "starting_structure": "a measured one from the Crystallography Open Database"}, "values": {"largest_longitudinal_e_C_per_m2": 0.26, "largest_longitudinal_d_pC_per_N": 1.5, "largest_shear_d_pC_per_N": 3.0, "size_of_hydrostatic_d_pC_per_N": 0.0, "largest_longitudinal_g_mV_m_per_N": 14.4, "largest_thickness_coupling_k2_percent": 0.2, "largest_shear_thickness_coupling_k2_percent": 0.6, "largest_clamped_film_e31f_C_per_m2": 0.26, "largest_harvesting_figure_GPa": 0.62, "e_C_per_m2": {"e14": 0.23, "e36": 0.2}, "d_pC_per_N": {"d14": 3.0, "d36": 2.0}, "elastic_constants_GPa": {"C11": 288, "C12": 124, "C13": 94.7, "C33": 274, "C44": 76.8, "C66": 99.2}}, "ground_state": {"method": "r²SCAN", "program": "dft", "energy_above_hull_meV_per_atom": 0, "magnetic_order": "antiferromagnetic", "kind_of_order_is_decided_in_this_method": false}, "notes_on_the_results": {"notes": ["The longitudinal e is largest in size along (x, y, z) = (0.58, 0.58, 0.58), at +0.26 C/m². Of that, +0.08 comes from the electrons with the atoms held, and +0.18 from the atoms' shifts, to which the vibration at 168 cm⁻¹ (43% Gd, 27% Ge and 25% O, by kinetic energy) gives +0.21.", "A plate's most nearly longitudinal thickness vibration has a coupling k² of up to 0.2%, with the plate's normal along (x, y, z) = (0.55, 0.55, 0.63). Along it, the static permittivity with the cell held is 12.0, and the stiffness against stretching is 273 GPa. A shear thickness vibration's k² is up to 0.6%, with the normal along the lattice's [110]. Its motion is along (x, y, z) = (0.00, 0.00, 1.00), with an e of 0.23 C/m² in size and a stiffness at zero field of 76.8 GPa. The static permittivity along that normal is 13.6.", "In a film that its substrate holds in the plane, the transverse coefficient e₃₁,f, which is the charge on its faces for a stretch in the plane, is up to 0.26 C/m² in size, with the film's normal along (x, y, z) = (0.44, 0.78, 0.44). With that normal, e₃₁,f is −0.26 C/m² for a stretch along (x, y, z) = (−0.66, −0.05, 0.75), against −0.09 for one across that. Of the −0.26, −0.07 comes from the electrons with the atoms held, and −0.19 from the atoms' shifts, to which the vibration at 168 cm⁻¹ (43% Gd, 27% Ge and 25% O, by kinetic energy) gives −0.30. The harvesting figure e₃₁,f²/ε is up to 0.62 GPa, with the normal along (x, y, z) = (0.45, 0.76, 0.47), where the film's relative permittivity is 12.7.", "In size, the largest longitudinal d is 1.5 pC/N, along (x, y, z) = (0.58, 0.58, 0.58). The largest voltage coefficient g of a plate with electrodes on its faces, which is d over the free crystal's permittivity, both along its normal, is 14.4 mV m/N, along (x, y, z) = (0.55, 0.55, 0.62). The largest shear coefficient of any cut is 3.0 pC/N in size, with the field along a, and the shear in the plane normal to the field. The crystal isn't polar, so an equal pressure on all sides gives no polarisation.", "For comparison, the crystal was relaxed again and calculated wholly in PBEsol. Its volume there is 1.0% smaller. Its gap on the k-mesh is then 3.57 eV. That gives a largest longitudinal e of 0.23 C/m² and d of 1.5 pC/N. That relaxation, and any run in PBEsol with phonons or Berry phases, count in this record's times, but not in its values.", "The remaining notes are on the crystal's structure and ground state.", "The magnetic order is undecided, since the lowest states are too close to rank with confidence."]}, "run_times": {"this_property": ["r²SCAN finite-difference Γ-point phonons with their ground state (24 atoms, 45 k-points, spin-polarised): 14 min on 16 vCPUs (AMD EPYC).", "r²SCAN single point with Berry-phase polarisation, 44 runs (24 atoms, spin-polarised): from 12 s (45 k-points) to 34 s (80 k-points) on 16 vCPUs, summing to 15 min.", "HSE06 single point (24 atoms, 8 k-points, spin-polarised): 48 s on 16 vCPUs (Intel Xeon).", "HSE06 DFPT permittivity and Born charges with their ground state (24 atoms, 8 k-points, further k-points of its own for the field's response, spin-polarised): 8.0 min on 16 vCPUs (AMD EPYC).", "PBEsol single point (24 atoms, 45 k-points, spin-polarised): 26 s on 4 vCPUs (AMD EPYC).", "PBEsol single point (24 atoms, 144 k-points, spin-polarised): 30 s on 16 vCPUs (AMD EPYC).", "PBEsol relaxation (24 atoms, 45 k-points, spin-polarised, 6 steps): 18 s on 16 vCPUs (AMD EPYC).", "PBEsol single point with band energies, 2 runs (24 atoms, 144 k-points, spin-polarised): 32 s (bands at 5 k-points) and 41 s (bands at 68 k-points) on 16 vCPUs (AMD EPYC).", "PBEsol DFPT Γ-point phonons, permittivity and Born charges with their ground state (24 atoms, 45 k-points, further k-points of its own for the field's response, spin-polarised): 2.2 min on 16 vCPUs (AMD EPYC).", "PBEsol single point with Berry-phase polarisation, 7 runs (24 atoms, 80 k-points, spin-polarised): 15 to 27 s each on 16 vCPUs, summing to 2.2 min.", "Together these used 12 vCPU-hours."]}}